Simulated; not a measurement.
{"formula": "SrLaAgTe3", "space_group": "Cmcm", "property": "phonon spectrum", "method": {"name": "harmonic phonons by finite displacements in r²SCAN+rVV10", "program": "Our DFT code for the forces and phonopy 4.13 for the interpolation, with our own scripts for the force constants and sums", "known_error": "In our tests of r²SCAN, 11 of 136 crystals with a measured structure had an imaginary mode, and in 7 crystals whose lowest mode was at 20i to 73i cm⁻¹, VASP's lay within 9 cm⁻¹ of it."}, "notes": ["The force constants are from frozen waves at 12 distinct wavevectors, on a superlattice that is at least 18 Å across.", "The LO–TO splitting is from Born charges and ε∞ found by perturbation theory in our DFT code with r²SCAN.", "The optical frequencies at Γ are without the shift of the longitudinal modes.", "The zone's boundary is listed only where a wave doubles the cell.", "The dispersion's lines are in the reciprocal axes of the conventional cell, and run from Γ up to the wave that doubles the primitive cell. A point with * is interpolated, which is least sure for the lowest branches, and can make a real mode imaginary. At ζ = 0 the longitudinal modes have their shift for that direction.", "A negative frequency is an imaginary one.", "Wavevectors q are in the reciprocal axes of the conventional cell. After ≡ comes the shortest equivalent one.", "The values leave out spin–orbit coupling.", "The remaining notes are on the crystal's structure and ground state.", "r²SCAN+rVV10 puts Cu's and Ag's filled d levels too high, so such a compound's gap is typically 0.6 to 1.1 eV too narrow, and can close.", "With spin–orbit coupling a gap in r²SCAN+rVV10 is usually too narrow, so it needn't be nearer the real one than the gap without."], "caution": "Some of these results are doubtful; see the notes after them.", "values": {"has_imaginary_modes": true, "most_imaginary_frequency_cm-1": -15, "most_imaginary_at": "q = (1, 0, 0) ≡ (0, 1, 0)", "highest_frequency_cm-1": 164, "optical_frequencies_at_gamma_cm-1": [29, 43, 45, 47, 50, 53, 60, 63, 69, 75, 83, 86, 89, 92, 92, 105, 106, 106, 107, 112, 113, 115, 120, 121, 121, 123, 125, 127, 133, 133, 140, 143, 148], "highest_longitudinal_frequency_at_gamma_cm-1": 164, "frequencies_at_zone_boundary_cm-1": {"q = (1, 0, 0) ≡ (0, 1, 0)": [-15, 32, 37, 42, 43, 43, 44, 47, 48, 54, 60, 63, 74, 82, 88, 89, 90, 94, 101, 102, 108, 111, 114, 116, 118, 118, 122, 123, 124, 126, 127, 129, 137, 140, 151, 162], "q = (0, 0, 1/2)": [13, 13, 25, 25, 38, 38, 52, 52, 60, 60, 74, 74, 78, 78, 80, 80, 92, 92, 100, 100, 111, 111, 113, 113, 120, 120, 121, 121, 126, 126, 133, 133, 142, 142, 152, 152], "q = (1, 0, 1/2) ≡ (0, 1, 1/2)": [30, 30, 40, 40, 42, 42, 43, 43, 50, 50, 72, 72, 76, 76, 79, 79, 97, 97, 97, 97, 110, 110, 110, 110, 120, 120, 124, 124, 125, 125, 128, 128, 143, 143, 157, 157], "q = (1/2, 1/2, 1/2)": [41, 41, 50, 50, 52, 52, 59, 59, 66, 66, 72, 72, 76, 76, 81, 81, 95, 95, 106, 106, 114, 114, 117, 117, 121, 121, 124, 124, 129, 129, 131, 131, 136, 136, 148, 148], "q = (1/2, 1/2, 0)": [42, 42, 43, 50, 50, 53, 55, 59, 60, 64, 70, 74, 77, 81, 81, 93, 94, 97, 103, 109, 114, 115, 116, 117, 120, 122, 123, 125, 125, 128, 131, 131, 136, 137, 144, 151]}, "dispersion_cm-1": {"(ζ, 0, 0)": {"ζ = 0": [0, 0, 0, 29, 43, 45, 47, 50, 53, 60, 63, 69, 75, 83, 86, 89, 92, 92, 105, 106, 106, 107, 112, 115, 116, 120, 121, 123, 125, 127, 133, 133, 140, 143, 148, 163], "ζ = 1/2": [42, 42, 43, 50, 50, 53, 56, 58, 60, 64, 70, 73, 77, 81, 81, 91, 94, 100, 103, 108, 113, 115, 117, 119, 120, 121, 121, 125, 127, 128, 130, 132, 135, 137, 144, 150], "ζ = 1": [-15, 32, 37, 42, 43, 43, 44, 47, 48, 54, 60, 63, 74, 82, 88, 89, 90, 94, 101, 102, 108, 111, 114, 116, 118, 118, 122, 123, 124, 126, 127, 129, 137, 140, 151, 162]}, "(0, ζ, 0)": {"ζ = 0": [0, 0, 0, 29, 43, 45, 47, 50, 53, 60, 65, 69, 75, 83, 86, 89, 92, 98, 105, 106, 107, 109, 112, 113, 115, 120, 121, 123, 125, 127, 131, 133, 133, 140, 144, 164], "ζ = 1/2": [-10, 23, 29, 33, 42, 43, 46, 47, 50, 60, 61, 65, 75, 80, 89, 90, 91, 101, 104, 104, 108, 109, 112, 113, 117, 121, 121, 122, 123, 126, 129, 131, 137, 141, 147, 163], "ζ = 1": [-15, 32, 37, 42, 43, 43, 44, 47, 48, 54, 60, 63, 74, 82, 88, 89, 90, 94, 101, 102, 108, 111, 114, 116, 118, 118, 122, 123, 124, 126, 127, 129, 137, 140, 151, 162]}, "(0, 0, ζ)": {"ζ = 0": [0, 0, 0, 31, 43, 45, 47, 50, 53, 60, 63, 69, 75, 83, 89, 91, 92, 92, 105, 106, 106, 107, 113, 115, 120, 121, 121, 123, 123, 125, 133, 133, 139, 143, 148, 157], "ζ = 1/6*": [-3, 9, 15, 29, 39, 46, 48, 52, 53, 61, 63, 71, 76, 82, 87, 91, 92, 94, 99, 104, 109, 110, 113, 115, 120, 120, 121, 122, 124, 125, 133, 133, 139, 144, 148, 157], "ζ = 1/4*": [-1, 13, 20, 28, 36, 45, 49, 53, 54, 63, 63, 72, 77, 82, 85, 89, 92, 95, 96, 103, 109, 111, 113, 114, 120, 121, 121, 122, 125, 126, 133, 133, 140, 144, 148, 156], "ζ = 1/2": [13, 13, 25, 25, 38, 38, 52, 52, 60, 60, 74, 74, 78, 78, 80, 80, 92, 92, 100, 100, 111, 111, 113, 113, 120, 120, 121, 121, 126, 126, 133, 133, 142, 142, 152, 152]}}, "density_of_states": {"bin_width_cm-1": 10, "percent_of_modes": [0, 1, 1, 4, 10, 9, 6, 6, 6, 7, 8, 10, 16, 10, 4, 2, 0], "percent_imaginary": 0.1}, "mean_frequency_cm-1": null, "zero_point_energy_meV_per_atom": null, "vibrational_entropy_J_per_K_mol_atoms": null, "isochoric_heat_capacity_J_per_K_mol_atoms": null}, "structure": {"cell": {"a": 4.508, "b": 14.776, "c": 11.766}, "sites": [["Ag", "4c", 0, 0.4744, 0.25], ["Sr", "4c", 0, 0.7579, 0.25], ["La", "4a", 0, 0, 0], ["Te", "4c", 0, 0.0909, 0.25], ["Te", "8f", 0, 0.3536, 0.0668]], "relaxed_in": "r²SCAN+rVV10", "starting_structure": "a calculated one from the Alexandria database"}, "ground_state": {"method": "r²SCAN+rVV10", "program": "our DFT code", "energy_above_hull_meV_per_atom": 15, "magnetic_order": "none"}, "notes_on_the_results": {"notes": ["There are imaginary modes at 2 of the 12 wavevectors that were calculated. The lowest calculated mode is 15i cm⁻¹ at the zone-boundary point q = (1, 0, 0) ≡ (0, 1, 0). It has 49% of its kinetic energy on Te, 25% on Sr and 20% on La, and moves the atoms mostly along c. Sr moves furthest. So the crystal would probably distort at 0 K, unless zero-point motion prevents it. Heat can make such a structure stable, which harmonic phonons can't show.", "The sums over the modes don't count as values, since they need every mode to be real. With every imaginary mode taken as a real one of the same size, the sums over the zone give a mean frequency of 93 cm⁻¹, a zero-point energy of 17.4 meV per atom, and at 298 K an entropy of 47.4 and a heat capacity of 24.5 J/(K·mol of atoms)."]}, "run_times": {"this_property": ["Our DFT code, r²SCAN+rVV10 single point (12 atoms, 96 k-points): 44 s on 4 vCPUs (AMD EPYC).", "Our DFT code, r²SCAN+rVV10 single point, 115 runs: from 12 s (12 atoms, 96 k-points) to 5.1 min (48 atoms, 24 k-points) on 16 vCPUs, summing to 3.3 h.", "Our DFT code, r²SCAN DFPT permittivity and Born charges with their ground state (12 atoms, 48 k-points, further k-points of its own for the field's response): 70 s on 16 vCPUs (AMD EPYC).", "phonopy, phonon spectrum and thermal properties from given force constants (12 atoms): 5 s on 4 vCPUs (Intel Xeon).", "phonopy, phonon density of states from given force constants (12 atoms): 3 s on 4 vCPUs (Intel Xeon).", "phonopy, phonon dispersion from given force constants (12 atoms): 1 s on 4 vCPUs (Intel Xeon).", "Together these used 53 vCPU-hours."]}}